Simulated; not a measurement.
{"formula": "MoRhPt4", "space_group": "C2/m", "property": "optical response and colour of a metal", "method": {"name": "r²SCAN", "program": "dft", "known_error": "In our tests on 21 metals, its reflectance near 633 nm missed the measured one by 4 percentage points in the median, but by 19 to 28 in copper, TiN and AuAl₂, and in an earlier test by 38 in VN."}, "notes": ["The spectrum is that of independent particles, without local fields or spin–orbit coupling. The free electrons' damping isn't calculated, but taken as 0.1 eV. The transitions between bands are smeared by 0.1 eV, and their lifetimes, which would smooth peaks and dips, are left out.", "A reflectance is a flat surface's at normal incidence, and the colour is that of its mirror reflection in daylight. They and ε are means over polarisations. The film is free-standing and has that mean ε, and the sunlight is AM1.5G. The sphere is far smaller than the wavelength, and a value for a range is a mean over photon energy.", "The lowest plasmon is taken as the first energy at which ε₁ rises through zero with an ε₂ under 2, or under 5 if that zero is sharp."], "values": {"unscreened_plasma_energy_of_free_electrons_eV": 4.57, "least_unscreened_plasma_energy_over_polarisations_eV": 4.16, "polarisation_of_plasmon_and_onset": "in the direction in which the crystal conducts best", "lowest_plasmon_eV": null, "interband_onset_eV": null, "reflectance_percent": {"450 nm": 70, "550 nm": 71, "633 nm": 70, "650 nm": 70}, "permittivity_at_633_nm": {"ε1": -12, "ε2": 40}, "interband_ε2": {"0.5 eV": 160, "0.75 eV": 87, "1 eV": 68, "1.25 eV": 63, "1.5 eV": 59, "2 eV": 40, "3 eV": 20, "5 eV": 6.8}, "plasmonic_quality_−ε1/ε2_at_633_nm": 0.31, "colour_CIELAB": {"L*": 87, "a*": -1, "b*": 1, "C*": 1}, "sunlight_absorbed_by_an_opaque_piece_percent": 27, "daylight_through_a_10_nm_film_percent": 9, "width_of_hyperbolic_range_eV": 0.0, "absorption_of_a_small_sphere_in_water_um2_per_um3": {"400 to 700 nm": 7.9, "700 to 1350 nm": 2.4}, "mean_interband_ε2_from_800_to_2500_nm": 79}, "structure": {"cell": {"a": 4.786, "b": 8.315, "c": 4.792, "beta": 109.93}, "sites": [["Mo", "2a", 0, 0, 0], ["Rh", "2d", 0, 0.5, 0.5], ["Pt", "4g", 0, 0.3356, 0], ["Pt", "4h", 0, 0.1626, 0.5]], "relaxed_in": "r²SCAN", "starting_structure": "a calculated one from the Alexandria database"}, "ground_state": {"method": "r²SCAN", "program": "dft", "energy_above_hull_meV_per_atom": 43, "magnetic_order": "none"}, "notes_on_the_results": {"notes": ["The free electrons' plasma energy is 4.57 eV (5.1 nearly perpendicular to the bc plane, 4.4 along b and 4.2 at 9° from c). The plasmon is given for light polarised in the direction in which the crystal conducts best. That polarisation's ε₁ first rises through zero at 8.19 eV, but with an ε₂ of 3.6 that is too damped to count as a plasmon. With such a loss a zero counts only if its width is under a fifth of its energy, and this one's width is more than that energy. That polarisation has no plasmon up to 24 eV.", "For light polarised in the direction in which the crystal conducts best, the ε₂ of the transitions between bands is already over 1 at 0.3 eV, the lowest energy that is looked at, so no onset is given.", "At 633 nm, depending on the polarisation, the reflectance runs from 68 to 72%, a contrast of 4 points.", "The absorption of a small sphere of it in water has no strong, clear peak between 0.5 and 5 eV, but rises to 71 μm² per μm³ by 5 eV. The sphere's plasmon needs ε₁ near −3.5 and a small ε₂.", "From 1.24 eV to 1.42 eV, ε₁ is negative for one polarisation and positive for another. But to count as hyperbolic it has to be larger in size than ε₂ in both, and no such range is 0.05 eV wide. Within that stretch it comes nearest at 1.36 eV, where ε is −19 + 58i perpendicular to the bc plane and 1.9 + 64i along c."]}, "run_times": {"this_property": ["r²SCAN single point with independent-particle optics (6 atoms, 9×9×9 k-mesh, 111 bands, k·p interpolation between the k-points): 3.3 min on 4 vCPUs (AMD EPYC)."]}}